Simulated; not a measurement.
{"formula": "Zr3Au", "space_group": "Pm-3n", "property": "relaxed structure and ground state", "method": {"name": "BEEF-vdW", "program": "VASP 6.6.1", "in_general": "The crystal is relaxed with density functional theory in VASP, a plane-wave PAW code, using BEEF-vdW, a nonlocal van der Waals functional that was trained on molecules, solids and surfaces, with spin. DFT starts from a learned potential's guess (PET-MAD or PET-OMat) where that lies near the starting structure, and from the starting structure too where the guess goes far. A few collinear magnetic orders are tried wherever a moment survives, and the relaxation keeps the starting symmetry unless such an order lowers it. All this is at 0 K, for perfectly ordered crystals, without zero-point energy, spin–orbit coupling or a Hubbard U. VASP gives the energies, forces and stresses, and our own optimiser moves the atoms and the cell, with the stress corrected for the finite cutoff."}, "structure": {"cell": {"a": 5.54}, "sites": [["Zr", "6c", 0.25, 0, 0.5], ["Au", "2a", 0, 0, 0]], "relaxed_in": "BEEF-vdW", "starting_structure": "a measured one from the Crystallography Open Database", "before_relaxation": {"space_group": "Pm-3n", "cell": {"a": 5.486}, "sites": [["Zr", "6c", 0.25, 0, 0.5], ["Au", "2a", 0, 0, 0]]}}, "values": {"volume_Å3_per_atom": 21.25, "density_g_per_cm3": 9.19, "formation_energy_eV_per_atom": -0.301, "band_gap_eV": 0.0, "magnetic_order": "none"}, "measured": ["Measured at an unlisted temperature: a = 5.486 Å (Zeitschrift für Metallkunde 53, 433, 1962; COD 1510331). The relaxed volume is 3.0% larger."], "notes_on_the_results": {"notes": ["Relaxed Zr₃Au: space group Pm-3n, 8 atoms in the primitive cell, 21.25 Å³ per atom, 9.19 g/cm³", "Neighbours: Zr has 10 Zr (2 at 2.77 and 8 at 3.39 Å) and 4 Au at 3.10 Å. Au has 12 Zr at 3.10 Å [icosahedron].", "Formation energy: −0.301 eV per atom, from hcp Zr (space group P6_3/mmc) and fcc Au (space group Fm-3m).", "Magnetism: no moments. No lower state came from starting with parallel or opposed spins.", "Band gap (BEEF-vdW): none, so it is a metal. The density of states at the Fermi level, averaged over about 0.1 eV, is 1.17 per eV per atom."]}, "run_times": {"this_calculation": ["VASP, BEEF-vdW single point, 6 runs (8 atoms): from 38 s (128 k-points, light settings) to 87 s (128 k-points, spin-polarised, light settings) on 16 vCPUs (AMD EPYC), summing to 6.5 min.", "VASP, BEEF-vdW single point, 3 runs (16 atoms, spin-polarised, light settings): from 2.4 min (64 k-points) to 6.0 min (4×4×4 k-mesh) on 32 vCPUs (AMD EPYC), summing to 14 min.", "The learned potential PET-OMat, finite-difference Hessian to precondition DFT's relaxation (8 atoms): 9 s on 4 vCPUs (AMD EPYC).", "VASP, BEEF-vdW relaxation (8 atoms, 108 k-points, 3 steps): 98 s on 16 vCPUs (AMD EPYC).", "VASP, BEEF-vdW single point with band energies (8 atoms, 256 k-points, bands at 48 k-points): 2.1 min on 16 vCPUs (AMD EPYC).", "Together these used 10 vCPU-hours."]}}